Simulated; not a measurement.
{"series": "Exchange of Cl in WO2Cl2 with a co-reactant, in the gas", "what_changes": "the co-reactant", "about": "These values are gathered from the members' own records, and the series may have further members that aren't given here. A pair of members is compared in the methods that have both. The methods disagree on it if two put it in opposite orders, each by more than any stated margin, and it's otherwise too close to tell if one is within that margin. Signs are counted likewise. A percentage is null where the mean size is within the margin. Agreement between methods doesn't show that they're right.", "quantities": [{"quantity": "the reaction's enthalpy at 298 K, in kJ/mol", "methods_and_checks": ["Single points, in Gaussian bases, on PBE0-D3(BJ) structures, with shared vibrational and spin–orbit terms. CCSD(T) is in a triple-zeta basis, with MP2's correction to quadruple zeta. A member may never have been made. The check that follows covers only the members that are marked as within it. On 30 measured exchange enthalpies (nearly all the mean, per ligand, of replacing all of a centre's halides, methyls or hydrides with HF or water), ωB97M-V is off by a mean of 5 kJ/mol (11%), and passes the marks that were set beforehand."], "members": [{"member": "H2, which leaves H on the centre and gives H–Cl", "ωB97M-V": 109.6, "PBE0-D3(BJ)": 115.6, "r²SCAN-D4": 128.8, "ωB97M(2)": 116.4, "CCSD(T)": 115.8}, {"member": "SiH4, which leaves H on the centre and gives SiH3–Cl", "ωB97M-V": 35.8, "PBE0-D3(BJ)": 43.8, "r²SCAN-D4": 51.4, "ωB97M(2)": 44.4, "CCSD(T)": 43.1}, {"member": "HF, which leaves F on the centre and gives H–Cl", "note": "It's within the check.", "ωB97M-V": -4.3, "PBE0-D3(BJ)": 3.3, "r²SCAN-D4": -4.8, "ωB97M(2)": 2.8, "CCSD(T)": 2.6}, {"member": "NH3, which leaves NH2 on the centre and gives H–Cl", "ωB97M-V": 27.2, "PBE0-D3(BJ)": 30.6, "r²SCAN-D4": 33.7, "ωB97M(2)": 33.6, "CCSD(T)": 31.5}, {"member": "H2O, which leaves OH on the centre and gives H–Cl", "ωB97M-V": 11.6, "PBE0-D3(BJ)": 17.3, "r²SCAN-D4": 14.1, "ωB97M(2)": 18.1, "CCSD(T)": 16.5}], "agreement": {"margin": 4.0, "all methods": {"on_each_member's_sign": {"agree": 4, "disagree": 0, "too_close_to_tell": 1}, "on_each_pair's_order": {"agree": 10, "disagree": 0}}, "PBE0-D3(BJ) against ωB97M-V": {"on_each_member's_sign": {"agree": 4, "disagree": 0, "too_close_to_tell": 1}, "on_each_pair's_order": {"agree": 10, "disagree": 0}, "mean_difference": 6.14, "mean_absolute_difference_as_percent_of_the_mean_size": 16.3, "mean_absolute_difference_in_changes_between_members_as_percent_of_their_mean_size": 4.4}, "r²SCAN-D4 against ωB97M-V": {"on_each_member's_sign": {"agree": 5, "disagree": 0}, "on_each_pair's_order": {"agree": 10, "disagree": 0}, "mean_difference": 8.66, "mean_absolute_difference_as_percent_of_the_mean_size": 23.5, "mean_absolute_difference_in_changes_between_members_as_percent_of_their_mean_size": 20.8}, "ωB97M(2) against ωB97M-V": {"on_each_member's_sign": {"agree": 4, "disagree": 0, "too_close_to_tell": 1}, "on_each_pair's_order": {"agree": 10, "disagree": 0}, "mean_difference": 7.08, "mean_absolute_difference_as_percent_of_the_mean_size": 18.8, "mean_absolute_difference_in_changes_between_members_as_percent_of_their_mean_size": 2.0}, "CCSD(T) against ωB97M-V": {"on_each_member's_sign": {"agree": 4, "disagree": 0, "too_close_to_tell": 1}, "on_each_pair's_order": {"agree": 10, "disagree": 0}, "mean_difference": 5.92, "mean_absolute_difference_as_percent_of_the_mean_size": 15.7, "mean_absolute_difference_in_changes_between_members_as_percent_of_their_mean_size": 3.2}}}, {"quantity": "the saddle point's enthalpy over the separate reactants at 298 K, in kJ/mol", "methods_and_checks": ["Single points, in Gaussian bases, on PBE0-D3(BJ) structures, with shared vibrational and spin–orbit terms. CCSD(T) is in a triple-zeta basis, with MP2's correction to quadruple zeta. A member may never have been made. The check that follows covers only the members that are marked as within it. A check on 9 measured activation energies (of β-hydride elimination from alkyls of B, Al and Ga, and of the decay of SiH4, Si2H6 and GeH4) missed its marks, as only 5 gave a saddle in PBE0. With ωB97M-V added for such saddles, 9 of the same cases give one, and ωB97M-V is off by a mean of 10 kJ/mol (6.3%), and most on Si2H6, whose saddle lies under its products. Its changes between like molecules are 83% off, and too few are clear for a verdict. Any complex of the two reactants isn't calculated here. Where a Lewis acid meets a base such as NH3 or H2O, the barrier from their complex can be higher by 100 kJ/mol or more."], "members": [{"member": "H2, which leaves H on the centre and gives H–Cl", "ωB97M-V": 147.4, "PBE0-D3(BJ)": 135.6, "r²SCAN-D4": 141.5, "ωB97M(2)": 147.1, "CCSD(T)": 150.2}, {"member": "SiH4, which leaves H on the centre and gives SiH3–Cl", "ωB97M-V": 104.1, "PBE0-D3(BJ)": 95.5, "r²SCAN-D4": 102.3, "ωB97M(2)": 103.9, "CCSD(T)": 106.8}, {"member": "HF, which leaves F on the centre and gives H–Cl", "ωB97M-V": 39.8, "PBE0-D3(BJ)": 39.4, "r²SCAN-D4": 26.9, "ωB97M(2)": 40.7, "CCSD(T)": 45.4}, {"member": "NH3, which leaves NH2 on the centre and gives H–Cl", "ωB97M-V": 61.3, "PBE0-D3(BJ)": 52.0, "r²SCAN-D4": 51.2, "ωB97M(2)": 62.7, "CCSD(T)": 63.5}, {"member": "H2O, which leaves OH on the centre and gives H–Cl", "ωB97M-V": 40.4, "PBE0-D3(BJ)": 37.1, "r²SCAN-D4": 30.6, "ωB97M(2)": 41.3, "CCSD(T)": 43.4}], "agreement": {"margin": 4.0, "all methods": {"on_each_member's_sign": {"agree": 5, "disagree": 0}, "on_each_pair's_order": {"agree": 9, "disagree": 0, "too_close_to_tell": 1}}, "PBE0-D3(BJ) against ωB97M-V": {"on_each_member's_sign": {"agree": 5, "disagree": 0}, "on_each_pair's_order": {"agree": 9, "disagree": 0, "too_close_to_tell": 1}, "mean_difference": -6.68, "mean_absolute_difference_as_percent_of_the_mean_size": 8.5, "mean_absolute_difference_in_changes_between_members_as_percent_of_their_mean_size": 10.3}, "r²SCAN-D4 against ωB97M-V": {"on_each_member's_sign": {"agree": 5, "disagree": 0}, "on_each_pair's_order": {"agree": 9, "disagree": 0, "too_close_to_tell": 1}, "mean_difference": -8.1, "mean_absolute_difference_as_percent_of_the_mean_size": 10.3, "mean_absolute_difference_in_changes_between_members_as_percent_of_their_mean_size": 9.5}, "ωB97M(2) against ωB97M-V": {"on_each_member's_sign": {"agree": 5, "disagree": 0}, "on_each_pair's_order": {"agree": 9, "disagree": 0, "too_close_to_tell": 1}, "mean_difference": 0.54, "mean_absolute_difference_as_percent_of_the_mean_size": 0.9, "mean_absolute_difference_in_changes_between_members_as_percent_of_their_mean_size": 1.6}, "CCSD(T) against ωB97M-V": {"on_each_member's_sign": {"agree": 5, "disagree": 0}, "on_each_pair's_order": {"agree": 9, "disagree": 0, "too_close_to_tell": 1}, "mean_difference": 3.26, "mean_absolute_difference_as_percent_of_the_mean_size": 4.1, "mean_absolute_difference_in_changes_between_members_as_percent_of_their_mean_size": 2.5}}}]}